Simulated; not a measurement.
{"formula": "C4H4KN3O5", "space_group": "P2_1/c", "property": "refractive index and optical absorption", "method": {"name": "r²SCAN+rVV10 by independent particles, moved to HSE06's gap, without excitons, local fields, phonons or spin–orbit coupling", "program": "dft", "known_error": "In our tests on 54 crystals with direct gaps over 1.2 eV, it missed the refractive index measured below the gap by 3% on average, while Abbe numbers were about a quarter too high, and absorption near the edge was often only half the measured."}, "notes": ["Local fields, which are strong in a molecule or a molecular ion, would lower the index most along its bonds, and can halve the birefringence, though they hardly changed a carbonate's.", "The remaining notes are on the crystal's structure and ground state.", "The gap in r²SCAN+rVV10 is typically 20 to 30% too narrow, by our tests."], "structure": {"cell": {"a": 6.448, "b": 17.311, "c": 6.489, "beta": 94.77}, "sites": [["K", "4e", 0.1827, 0.0723, 0.1739], ["C", "4e", 0.028, 0.734, 0.6993], ["C", "4e", 0.2387, 0.7492, 0.2991], ["C", "4e", 0.3965, 0.7004, 0.8707], ["C", "4e", 0.416, 0.6154, 0.8799], ["O", "4e", 0.0207, 0.1636, 0.8315], ["O", "4e", 0.0869, 0.21, 0.3521], ["O", "4e", 0.2154, 0.5135, 0.3166], ["O", "4e", 0.2543, 0.5763, 0.8066], ["O", "4e", 0.4216, 0.086, 0.5463], ["N", "4e", 0.3118, 0.6763, 0.3301], ["N", "4e", 0.4455, 0.2464, 0.5596], ["N", "4e", 0.4974, 0.1797, 0.0837], ["H", "4e", 0.1286, 0.6144, 0.7463], ["H", "4e", 0.283, 0.0144, 0.7106], ["H", "4e", 0.2562, 0.5675, 0.3049], ["H", "4e", 0.298, 0.2311, 0.4836]], "relaxed_in": "r²SCAN+rVV10", "starting_structure": "a measured one from the Crystallography Open Database"}, "values": {"refractive_index_at_long_wavelengths": 1.65, "electronic_permittivity": 2.73, "refractive_index_at_589_nm": 1.68, "refractive_index_at_589_nm_by_polarisation": {"at 22° from c": 1.45, "along b": 1.78, "at 27° from a": 1.79}, "birefringence_at_long_wavelengths": 0.312, "birefringence_at_589_nm": 0.334, "abbe_number": 36, "onset_of_direct_absorption_at_1_per_μm_eV": 5.46, "onset_above_band_gap_eV": 0.29, "onset_of_direct_absorption_at_10_per_μm_eV": 5.59, "direct_absorption_at_589_nm_per_μm": 0, "efficiency_of_an_ideal_solar_cell_0.5_μm_thick_by_direct_absorption_percent": 0.0}, "ground_state": {"method": "r²SCAN+rVV10", "program": "dft", "energy_above_hull_meV_per_atom": 163, "magnetic_order": "none"}, "notes_on_the_results": {"notes": ["Every transition is moved up by 1.26 eV, which makes the least direct gap 5.17 eV, as in HSE06. That is also its band gap.", "The transition across r²SCAN+rVV10's least direct gap, at Γ, is forbidden or nearly so: its Kane energy 2|p|²/m is under 0.01 eV. The first transition at that point whose mean Kane energy is 1 eV or more lies 0.87 eV higher.", "Some polarisation reaches 1 per μm at 5.25 eV, and at 5.55 eV all of them do, a spread of 0.30 eV. The first polarisation lies nearly perpendicular to the bc plane and the last along c, 86° apart. In between, the strongest absorption falls back to 1.4 per μm, at 5.44 eV.", "Up to 12 eV, the mean ε₂, smoothed by 0.1 eV, has 5 peaks, of which the lowest in energy and the most prominent are 2.9 at 6.0 eV, 5.0 at 6.8 eV, 1.5 at 9.1 eV and 1.5 at 9.5 eV.", "The onsets share the error of HSE06's gap. In our tests on crystals other than halides to which it gave 4 to 6 eV, HSE06 missed 14 measured band gaps by 0.4 eV on average, nearly always too narrow, and 28 edges of absorption by as much, either way."]}, "run_times": {"this_property": ["HSE06 single point with band energies (68 atoms, 10 k-points, bands at 8 k-points): 33 s on 32 vCPUs (AMD EPYC).", "r²SCAN+rVV10 single point with independent-particle optics (68 atoms, 30 k-points, 318 bands, k·p interpolation between the k-points): 85 s on 16 vCPUs (AMD EPYC).", "r²SCAN+rVV10 single point with independent-particle optics (68 atoms, 30 k-points, 1 k-point for the optics, 105 empty bands): 57 s on 16 vCPUs (AMD EPYC).", "Together these used 55 vCPU-minutes."]}}